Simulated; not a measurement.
{"material": "amorphous As₁₀Te₇₈Se₁₂", "family": "selector and phase-change alloys", "design": {"base": "Te", "second": "As", "second_percent": 10, "third": "Se", "third_percent": 12, "fourth": null, "fourth_percent": 0}, "nominal_atomic_percent": {"As": 10.0, "Se": 12.0, "Te": 78.0}, "method": "One cell of this glass, which learned potentials quenched from the melt and DFT then relaxed. One cell's values scatter about the glass's. The melts were cooled under a load, which was chosen to bring six trial glasses near their measured densities. So fast a quench leaves more disorder than a real glass has, and the composition may really crystallise or unmix. VASP then calculated the cells in r²SCAN+rVV10 at one k-point, without spin. A cell counts as relaxed if no force is over 0.15 eV/Å. A learned potential proposes how the ions follow a strain or a field, and directions in which it slides are pinned. That can leave one cell's modulus a fifth too high. The moduli are Voigt's averages, an upper bound. Neighbours are counted within 0.4 Å of the sum of their covalent radii but not across four-membered rings, and their means are over the atoms. The mean bond length averages each kind of bond's median. The formation energy is from the elements' crystals and molecules, whose runs had their own cutoff and k-meshes, with no correction. The electrons' responses are plain r²SCAN's. The spectrum is of independent electrons on a finer mesh, with the empty bands raised by HSE06's shift. Tauc's line is fitted where α is 100,000 to 400,000 per cm. The index is at 1550 nm, from that spectrum alone. The index leaves out the defects' absorption, below the Tauc gap or under 0.25 eV in r²SCAN. A nearly gapless cell's index can be a fifth from the others'.", "check_against_measurements": {"summary": "Against measurements on chalcogenide films and glasses, this method's mean error, and its root-mean-square error in a change, were: density 3% low and 4% (32 cases, and 1 with no value); Young's modulus 14% low and 20% (32 cases); index 7% high and 11% (18 cases); dielectric constant κ 4% high and 24% (8 cases, and 2 with no value); Tauc gap 22% low and 29% (27 cases). Over amorphous materials of all sorts, they were 1% high and 2% for 50 bond lengths, and 1% high and 13% for 53 coordination numbers. Between like materials the Tauc gap did no better than predicting no change. There were too few cases to judge dielectric constant κ. No formation energy or thermal conductivity was compared.", "properties": {"density": {"bar": "met", "least_change_taken_as_resolved": "10%"}, "Young's modulus": {"bar": "missed, with an error in a change of 20%, against a bar of 13% and 44% for predicting no change", "least_change_taken_as_resolved": "22%"}, "refractive index": {"bar": "missed, with an error in a change of 11%, against a bar of 3.5% and 22% for predicting no change", "least_change_taken_as_resolved": "13%"}, "mean bond length": {"bar": "missed, with an error in a change of 2.7% among films, against a bar of 2% and 22% for predicting no change", "least_change_taken_as_resolved": "4%"}, "mean coordination number": {"bar": "missed, with an error in a change of 13% (15% among films), against a bar of 10% and 69% for predicting no change", "least_change_taken_as_resolved": "17%"}}, "failed": {"Tauc gap, between like materials": "an error in a change of 29%, against a bar of 9% and 24% for predicting no change"}}, "atoms_in_the_cell": {"As": 10, "Se": 12, "Te": 78}, "density_g_per_cm3": 5.525, "youngs_modulus_gpa": 17.028, "mean_coordination": 2.34, "mean_bond_length_angstrom": 2.766, "formation_energy_ev_per_atom": 0.114, "bulk_modulus_gpa": 14.515, "shear_modulus_gpa": 6.527, "failures": [], "structure_from_the_learned_potential": {"cubic_cell_side_angstrom": 15.026, "positions_angstrom": {"As": [[11.875, 8.023, 11.743], [13.733, 13.17, 7.968], [13.907, 9.903, 6.484], [7.849, 14.018, 4.462], [6.674, 2.163, 9.245], [5.034, 8.793, 1.33], [4.267, 6.754, 10.02], [8.829, 10.74, 4.411], [1.367, 3.956, 11.875], [4.57, 2.108, 3.538]], "Se": [[0.967, 6.469, 13.744], [5.907, 3.659, 7.387], [4.099, 6.653, 1.319], [1.865, 6.775, 9.844], [14.376, 7.675, 7.263], [7.542, 0.533, 7.72], [0.403, 11.322, 11.072], [8.155, 12.389, 2.732], [7.641, 12.253, 6.036], [11.9, 9.007, 5.393], [4.55, 9.139, 9.908], [2.397, 14.312, 3.16]], "Te": [[6.893, 6.752, 4.452], [10.421, 0.97, 2.571], [6.342, 6.61, 13.693], [4.538, 14.769, 10.299], [12.002, 13.442, 11.571], [14.141, 4.018, 6.84], [7.792, 14.254, 0.097], [3.79, 2.99, 1.149], [5.461, 9.475, 7.301], [2.457, 2.669, 9.913], [8.313, 0.539, 12.729], [1.894, 14.385, 5.803], [11.345, 6.649, 9.585], [12.528, 3.039, 3.378], [3.434, 5.12, 13.043], [3.122, 10.556, 1.928], [12.334, 11.044, 13.861], [4.456, 12.192, 0.088], [1.881, 7.604, 7.283], [14.819, 10.052, 14.645], [7.447, 6.311, 11.172], [1.77, 11.077, 8.4], [14.071, 5.406, 4.231], [3.564, 11.494, 6.275], [12.779, 4.976, 14.602], [1.545, 3.947, 2.604], [14.505, 2.729, 0.645], [7.107, 2.871, 3.657], [5.337, 9.3, 13.703], [1.087, 13.898, 8.892], [3.701, 1.487, 6.763], [3.441, 5.191, 4.387], [14.257, 14.059, 3.461], [1.924, 8.115, 4.237], [9.216, 2.557, 9.778], [10.12, 4.96, 3.098], [1.447, 2.014, 13.705], [14.919, 10.04, 4.038], [11.821, 11.649, 1.69], [2.607, 12.618, 13.137], [11.448, 12.013, 4.657], [0.536, 13.807, 14.898], [10.383, 9.252, 2.01], [11.29, 3.599, 7.039], [13.593, 5.392, 10.533], [0.676, 8.948, 12.263], [5.458, 6.321, 7.584], [10.566, 11.849, 8.008], [12.937, 14.586, 1.117], [14.228, 1.42, 5.12], [8.005, 6.568, 1.926], [12.374, 3.224, 11.912], [13.092, 11.187, 9.671], [13.379, 6.861, 1.674], [9.927, 3.417, 0.472], [10.531, 14.644, 5.034], [5.434, 14.008, 7.34], [10.23, 10.042, 11.445], [9.882, 5.683, 5.991], [6.21, 9.408, 4.375], [4.954, 14.595, 2.999], [5.289, 12.298, 11.216], [7.736, 9.39, 10.345], [12.128, 14.962, 9.047], [5.582, 3.345, 12.269], [10.018, 9.249, 7.206], [7.747, 12.167, 9.783], [14.777, 0.094, 12.483], [4.632, 0.861, 12.97], [14.885, 1.598, 9.545], [8.893, 11.998, 13.79], [10.602, 6.766, 13.71], [7.248, 2.651, 0.896], [1.264, 7.148, 1.162], [11.052, 0.575, 13.21], [8.22, 9.809, 0.231], [2.296, 4.12, 6.653], [9.702, 4.523, 11.903]]}}, "structure_relaxed_by_dft": {"cubic_cell_side_angstrom": 15.185, "positions_angstrom": {"As": [[12.223, 8.235, 12.082], [14.197, 13.02, 8.3], [14.347, 9.755, 6.663], [7.965, 14.681, 5.06], [6.474, 2.801, 9.066], [5.158, 8.27, 1.17], [4.664, 6.689, 9.878], [8.92, 11.348, 4.572], [1.572, 4.739, 11.235], [4.602, 1.561, 3.592]], "Se": [[0.898, 6.218, 13.917], [6.526, 4.071, 7.081], [4.131, 6.143, 1.022], [2.185, 6.747, 9.979], [14.678, 7.387, 7.119], [7.282, 0.921, 7.853], [0.63, 11.28, 11.424], [8.209, 13.187, 3.156], [7.665, 12.979, 6.838], [12.344, 9.429, 5.335], [4.764, 9.11, 9.887], [2.156, 14.204, 3.376]], "Te": [[7.37, 7.462, 4.569], [9.887, 0.886, 1.535], [6.631, 6.26, 13.662], [4.742, 14.872, 10.66], [12.312, 13.298, 11.761], [13.796, 3.59, 7.013], [7.234, 14.288, 14.71], [3.462, 2.118, 1.217], [5.663, 9.726, 7.44], [2.437, 2.736, 9.811], [8.025, 0.533, 12.313], [1.68, 14.325, 5.951], [11.68, 7.138, 9.765], [12.649, 3.28, 3.192], [3.362, 5.112, 13.295], [3.171, 10.037, 1.499], [12.677, 11.138, 14.233], [4.74, 11.841, 15.183], [2.035, 7.279, 7.051], [15.05, 9.928, 14.901], [7.556, 6.218, 11.084], [2.113, 11.184, 8.925], [13.997, 5.547, 4.208], [3.743, 11.654, 6.586], [12.715, 5.116, 14.719], [1.597, 3.786, 2.648], [14.715, 2.898, 0.596], [7.116, 2.3, 3.34], [5.846, 9.045, 13.862], [1.246, 13.961, 9.361], [3.355, 1.276, 6.701], [3.66, 4.939, 4.308], [13.899, 14.885, 2.24], [2.168, 7.841, 4.266], [9.016, 2.52, 10.011], [9.912, 4.85, 2.972], [0.977, 2.519, 13.453], [0.617, 10.268, 4.534], [12.252, 12.525, 2.402], [2.82, 12.897, 13.511], [11.753, 12.884, 5.126], [0.699, 13.956, 0.265], [10.319, 10.035, 2.714], [11.01, 3.806, 7.159], [13.835, 5.544, 10.489], [0.964, 8.919, 12.547], [5.56, 6.546, 7.338], [10.859, 11.748, 8.36], [12.109, 0.285, 15.11], [14.027, 1.613, 5.018], [7.997, 6.784, 1.923], [12.731, 3.588, 12.213], [13.422, 11.141, 10.049], [13.656, 7.083, 1.891], [9.289, 3.184, 0.106], [10.537, 0.144, 5.465], [5.383, 14.052, 7.507], [10.455, 10.189, 12.081], [10.21, 5.936, 5.653], [6.518, 10.065, 4.291], [4.705, 14.119, 3.271], [5.431, 12.308, 11.359], [8.059, 9.409, 10.758], [12.5, 14.836, 9.301], [5.511, 3.066, 12.793], [10.44, 9.349, 7.092], [8.004, 12.209, 10.255], [15.029, 15.144, 13.002], [4.089, 0.586, 13.314], [14.982, 1.363, 9.916], [9.113, 12.276, 14.296], [10.742, 6.998, 13.874], [6.447, 2.929, 0.574], [1.334, 6.836, 1.206], [10.81, 0.678, 12.492], [8.431, 10.038, 0.638], [2.441, 3.987, 6.712], [9.885, 4.632, 11.787]]}}, "run_times": ["melt and quench on a learned NEP in LAMMPS, and an anneal on PET-MAD-S 1.6, 6 runs (100 atoms): 815 to 1,705 s each on 4 vCPUs (AMD EPYC, Intel Xeon).", "r²SCAN+rVV10 relaxation in VASP, 6 runs (100 atoms): 1,447 to 3,455 s each on 16 vCPUs (AMD EPYC, Intel Xeon).", "a step, with no result, 4 runs: 75 to 189 s each on 16 vCPUs (AMD EPYC, Intel Xeon).", "r²SCAN+rVV10 elastic constants in VASP, 6 runs (100 atoms): 1,383 to 2,601 s each on 16 vCPUs (AMD EPYC).", "HSE06 levels in VASP, 4 runs (100 atoms): 259 to 381 s each on 16 vCPUs (AMD EPYC).", "r²SCAN optical spectrum in VASP, 4 runs (100 atoms): 425 to 1,168 s each on 16 vCPUs (AMD EPYC, Intel Xeon)."]}